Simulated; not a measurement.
{"formula": "RbGaP4O12", "space_group": "C2/m", "property": "spin–orbit splittings at the band edges", "method": {"name": "r²SCAN with spin–orbit coupling", "program": "dft", "known_error": "In our tests on 11 semiconductors with no atom heavier than tellurium, r²SCAN's split-off energies were typically 5% under the measured ones (in Carrier and Wei, arXiv:cond-mat/0403409), while its gaps are usually too narrow, and its spin splittings have had only one test against measurement (Sakano et al., arXiv:1205.3005)."}, "notes": ["The bands, and so the gap, were made self-consistent with spin–orbit coupling, with no atom moved.", "The crystal has an inversion, which with time reversal keeps every level twofold, so no band's spins are split.", "The remaining notes are on the crystal's structure and ground state.", "The gap in r²SCAN is typically 20 to 30% too narrow, by our tests."], "structure": {"cell": {"a": 16.925, "b": 12.461, "c": 5.151, "beta": 102.06}, "sites": [["Rb", "4i", 0.0961, 0, 0.7608], ["Ga", "4e", 0.25, 0.25, 0], ["P", "8j", 0.0787, 0.2288, 0.1591], ["P", "8j", 0.1936, 0.3808, 0.4678], ["O", "4g", 0, 0.2903, 0], ["O", "4i", 0.3354, 0, 0.6099], ["O", "8j", 0.0576, 0.1292, 0.281], ["O", "8j", 0.1109, 0.3191, 0.38], ["O", "8j", 0.1371, 0.2224, 0.9747], ["O", "8j", 0.2218, 0.3747, 0.7618], ["O", "8j", 0.2467, 0.1528, 0.6948]], "relaxed_in": "r²SCAN", "starting_structure": "a guess, made by putting other elements into another crystal's structure, and relaxing or resizing it with learned potentials"}, "values": {"r²SCAN_gap_without_the_coupling_eV": 5.71, "r²SCAN_gap_with_the_coupling_eV": 5.71, "valence_top_at": "Γ", "conduction_bottom_at": "Γ", "valence_spin_splitting_meV": 0, "valence_spin_splitting_coefficient_α_eV_Å": 0, "conduction_spin_splitting_meV": 0, "conduction_spin_splitting_coefficient_α_eV_Å": 0}, "ground_state": {"method": "r²SCAN", "program": "dft", "energy_above_hull_meV_per_atom": 0, "magnetic_order": "none"}, "notes_on_the_results": {"notes": ["Without the coupling, neither edge is a threefold level that lies clear of the other bands, so no split-off energy is given."]}, "run_times": {"this_property": ["r²SCAN+SOC single point with band energies (36 atoms, 24 k-points, with a search for the band edges over many further k-points): 45 s on 16 vCPUs (Intel Xeon)."]}}